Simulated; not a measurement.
{"formula": "Rb3YbV2O8", "space_group": "P-3m1", "property": "refractive index and optical absorption", "method": {"name": "r²SCAN by independent particles, moved to HSE06's gap, without excitons, local fields, phonons or spin–orbit coupling", "program": "dft", "known_error": "We have no test on compounds of ytterbium, and in our tests on 54 other crystals with direct gaps over 1.2 eV, it missed the refractive index measured below the gap by 3% on average."}, "notes": ["Spin–orbit coupling, which is left out, splits a partly filled f shell, and may change the gap and this spectrum markedly.", "The onsets share the error of HSE06's gap. We have no test on such magnets, and in our tests on 44 magnetic insulators of 3d metals HSE06 missed the measured gap by 0.7 eV on average.", "The remaining notes are on the crystal's structure and ground state.", "r²SCAN binds trivalent Yb too weakly, by about 0.6 eV for each Yb atom beyond its usual error, and divalent YbCl₂ by 0.4, in our tests against measurement. It also puts Yb's filled 4f levels too high, which narrows the gap of a compound of divalent Yb or closes it.", "Beside the open 4f shell of trivalent Ce, Eu or Yb, the gap in r²SCAN usually opens at the 4f levels, and was 4 to 8 times too narrow in our tests on five oxides.", "With spin–orbit coupling a gap in r²SCAN is usually too narrow, so it needn't be nearer the real one than the gap without.", "r²SCAN can choose the wrong magnetic order, or give one to a crystal that really has none."], "caution": "Some of these results are doubtful; see the notes after them.", "structure": {"cell": {"a": 5.965, "c": 7.821}, "sites": [["Rb", "1a", 0, 0, 0], ["Rb", "2d", "1/3", "2/3", 0.2999], ["Yb", "1b", 0, 0, 0.5], ["V", "2d", "1/3", "2/3", 0.7397], ["O", "2d", "1/3", "2/3", 0.9505], ["O", "6i", 0.175, 0.825, 0.6652]], "relaxed_in": "r²SCAN", "starting_structure": "a calculated one from the Alexandria database"}, "values": {"refractive_index_at_long_wavelengths": 1.72, "electronic_permittivity": 2.94, "refractive_index_at_589_nm": 1.73, "refractive_index_at_589_nm_by_polarisation": {"across c": 1.72, "along c": 1.75}, "birefringence_at_long_wavelengths": 0.031, "birefringence_at_589_nm": 0.03, "abbe_number": 53, "onset_of_direct_absorption_at_1_per_μm_eV": 4.77, "onset_above_band_gap_eV": 0.03, "onset_of_direct_absorption_at_10_per_μm_eV": 5.11, "direct_absorption_at_589_nm_per_μm": 0, "efficiency_of_an_ideal_solar_cell_0.5_μm_thick_by_direct_absorption_percent": 0.0}, "ground_state": {"method": "r²SCAN", "program": "dft", "energy_above_hull_meV_per_atom": 0, "magnetic_order": "ferromagnetic", "kind_of_order_is_decided_in_this_method": false}, "notes_on_the_results": {"notes": ["The shift to HSE06's gap, of 3.71 eV, is probably set by d or f levels. It would then be false for the other transitions, and this spectrum far from the real one.", "Every transition is moved up by 3.71 eV, which makes the least direct gap 4.76 eV, as in HSE06. That is also its band gap, to within 0.02 eV.", "The transition across r²SCAN's least direct gap, at M, is forbidden or nearly so: its Kane energy 2|p|²/m is under 0.01 eV. No transition at that point up to 3.0 eV higher has a mean Kane energy of 1 eV.", "Some polarisation reaches 1 per μm at 4.76 eV, and at 5.25 eV all of them do, a spread of 0.48 eV. By axis, it is first reached at 4.76 eV across c and 5.25 eV along c. In between, the strongest absorption falls back to 0.02 per μm, at 5.00 eV.", "Up to 12 eV, the mean ε₂, smoothed by 0.1 eV, has peaks of 0.50 at 5.2 eV, 0.15 at 6.5 eV, 3.8 at 8.2 eV and 5.6 at 9.6 eV.", "The shift exceeds the gap that it corrects, so the strength of the absorption near the edge is uncertain. Where that absorption is strong, the index is uncertain too, even at long wavelengths. In a magnet one shift for all transitions is crude, and those within an ion's own shell, which colour many such crystals, are missing. r²SCAN misplaces the f levels of Yb, so the transitions from or to them are unreliable.", "The remaining notes are on the crystal's structure and ground state.", "The magnetic order is undecided, since the lowest states are too close to rank with confidence."]}, "run_times": {"this_property": ["HSE06 single point with band energies (14 atoms, 36 k-points, bands at 3 k-points, spin-polarised): 3.5 min on 16 vCPUs (Intel Xeon).", "r²SCAN single point with independent-particle optics, 2 runs (14 atoms, 288 k-points, spin-polarised): 54 s (1 k-point for the optics, 35 empty bands) and 6.9 min (64 empty bands, k·p interpolation between the k-points) on 16 vCPUs (Intel Xeon).", "Together these used 3.0 vCPU-hours."]}}